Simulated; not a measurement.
{"formula": "CdGeAs2", "space_group": "I-42d", "property": "relaxed structure and ground state", "method": {"name": "r²SCAN+rVV10", "program": "dft", "in_general": "The crystal is relaxed with density functional theory in a plane-wave PAW code, using r²SCAN+rVV10, with spin. That is r²SCAN, a meta-GGA functional, with the nonlocal rVV10 term for dispersion forces. DFT starts from a learned potential's guess (PET-MAD or PET-OMat) where that lies near the starting structure, and from the starting structure too where the guess goes far. A few collinear magnetic orders are tried wherever a moment survives, and the relaxation keeps the starting symmetry unless such an order lowers it. All this is at 0 K, for perfectly ordered crystals, without zero-point energy, spin–orbit coupling or a Hubbard U."}, "values": {"volume_Å3_per_atom": 24.93, "density_g_per_cm3": 5.58, "formation_energy_eV_per_atom": -0.132, "cohesive_energy_eV_per_atom": 3.01, "band_gap_eV": 0.16, "least_direct_gap_eV": 0.16, "magnetic_order": "none"}, "structure": {"cell": {"a": 5.956, "c": 11.243}, "sites": [["Cd", "4a", 0, 0, 0], ["Ge", "4b", 0, 0, 0.5], ["As", "8d", 0.2784, 0.25, 0.125]], "relaxed_in": "r²SCAN+rVV10", "starting_structure": "a calculated one from the Materials Project", "before_relaxation": {"space_group": "I-42d", "cell": {"a": 5.978, "c": 11.329}, "sites": [["Cd", "4a", 0, 0, 0], ["Ge", "4b", 0, 0, 0.5], ["As", "8d", 0.2788, 0.25, 0.125]]}}, "notes_on_the_results": {"notes": ["Relaxed CdGeAs₂: space group I-42d, 8 atoms in the primitive cell, 24.93 Å³ per atom, 5.58 g/cm³", "Neighbours: Cd has 4 As at 2.63 Å [CdAs₄ tetrahedron, angles 107 to 116°]. Ge has 4 As at 2.44 Å [GeAs₄ tetrahedron]. As has 2 Ge at 2.44 Å and 2 Cd at 2.63 Å.", "Formation energy: −0.132 eV per atom, from hcp Cd (space group P6_3/mmc), Ge (space group Fd-3m) and grey As (space group R-3m).", "Magnetism: no moments survive from a start with parallel spins.", "Band gap (r²SCAN+rVV10): 0.16 eV, direct, at Γ."]}, "run_times": {"this_calculation": ["r²SCAN+rVV10 single point, 5 runs (8 atoms): from 7 s (75 k-points, light settings) to 44 s (75 k-points, spin-polarised) on 4 vCPUs (AMD EPYC), summing to 1.7 min.", "r²SCAN+rVV10 relaxation (8 atoms, 200 k-points, 4 steps): 53 s on 16 vCPUs (Intel Xeon).", "r²SCAN+rVV10 single point with band energies, 3 runs (8 atoms, 147 k-points): from 17 s (bands at 3 k-points) to 30 s (bands at 70 k-points) on 4 vCPUs (AMD EPYC), summing to 65 s.", "Together these used 25 vCPU-minutes."]}}